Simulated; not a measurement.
{"title": "Infrared bands before and after a step. Co-reactant's ligand exchange, on amorphous InGaZnO₄ with 6.9 OH per nm²: first ZrCl₄ binds at O–H and loses Cl as HCl; and in this step H₂O replaces the grafted group's Cl with OH, releasing HCl", "sort": "co-reactant's ligand exchange", "process": "Steps of this sort occur in a co-reactant's half-cycle of atomic layer deposition. These molecules and this surface are one of many combinations that were calculated for comparison, and need not be a working process.", "equation": "O–ZrCl₃* + H₂O → O–ZrCl₂(OH)* + HCl", "notation": "A star marks what is bound to the surface. The atoms before a grafted atom count the surface's hydrogens that its ligands have taken, and it may be bonded to more.", "surface": "amorphous InGaZnO₄ with 6.9 OH per nm², carrying the product of O–H* + ZrCl₄ → O–ZrCl₃* + HCl. Its Zr atom is bonded to one O and one OH of the face's own", "molecules": ["ZrCl₄, zirconium tetrachloride", "H₂O, water", "HCl, hydrogen chloride"], "series": [{"series": "on several surfaces: first ZrCl₄ binds at X–H and loses Cl as HCl; and in this step H₂O replaces the grafted group's Cl with OH, releasing HCl", "what_changes": "the surface", "here": "amorphous InGaZnO₄ with 6.9 OH per nm²"}, {"series": "on amorphous InGaZnO₄ with 6.9 OH per nm²: first MCl₄ binds at O–H and loses Cl as HCl; and in this step H₂O replaces the grafted group's Cl with OH, releasing HCl", "what_changes": "the central atom M", "here": "Zr"}, {"series": "on amorphous InGaZnO₄ with 6.9 OH per nm²: first ZrL₄ binds at O–H and loses L as HL; and in this step H₂O replaces the grafted group's L with OH, releasing HL", "what_changes": "the ligand L", "here": "Cl"}], "method": {"structures": "The slab was cut from a glass that the learned potential PET-MAD-S 1.6 quenched from the melt, and that r²SCAN+rVV10 relaxed to zero stress. Its lower part is held, and carries three split water molecules. That potential placed the water, and annealed the slab, and r²SCAN+rVV10 then chose among several forms. This is one patch of 1.2 nm² of one glass, whose sites differ from each other and from other patches'. A learned potential (or in a few steps a rule) proposed the step's product, and r²SCAN+rVV10 in our DFT code relaxed it and the surface before the step. Lower forms may exist. The periodic cell is 10.83 by 10.76 Å at 88°, with about 10 Å of vacuum along z. For this record each method relaxed all but the 49 held atoms again, in that same cell, by our quasi-Newton optimiser on VASP's forces, to 0.015 eV/Å unless a doubt says otherwise.", "dft": "Plane-wave PAW DFT in VASP 6.6.1, with a cutoff of 520 eV, the Γ point alone, Gaussian smearing of 0.01 eV, a dipole correction, and no spin unless a note says so. A value is r²SCAN+rVV10's unless it names another method.", "vibrations": "Each method's force constants are from central differences of its forces, at ±0.03 Å, or ±0.015 Å for an H on C, N, O, F or another H. Only the atoms whose positions are listed move: the added and the reacting groups, some other groups whose bond to H the step stretches, shortens or turns, and some of the atoms that hold them. The others are held in place, and atoms that a translation of the slab relates share their constants.", "bands": "A band gathers nearby modes with one assignment, and gives their summed intensity and their mean wavenumber, weighted by the intensities of r²SCAN+rVV10's modes. Another method's modes, and those with every moving H replaced by D, are matched by overlap, and left out where that is poor. Modes under 300 cm⁻¹ aren't given, nor the slab's own, nor most that are dark because like groups move out of phase. A band's coupling is the kinetic energy that the held neighbours would have as free masses, as a share of its own. It's stated from 4%, where the band is less sure, and the band is left out from 8%, or from 30% for a ligand's own motion. Some that are given still lie among the slab's own phonons, and would mix with them.", "assignments": "Our code makes the assignments, by each bond's share of the potential energy and the bends' kinetic energies. Shares are rough for bends, and for bonds in a ring or a bridge, so a name with a share under half is unsure too. “On” lists a group's bonded neighbours, and a dash says nothing of a bond's order. Symmetric and antisymmetric compare a bridge's bonds to like atoms, and otherwise the like bonds of the atom that is named first. A group is called hydrogen-bonded if its H points towards a C, N, O or F within 2.2 Å, and weakly so within 2.6 Å. Those limits are 2.3 and 2.9 Å for a heavier chalcogen or halogen, and 1.8 and 2.05 Å for a hydride. A force constant is the Cartesian one between the bond's two atoms, along the bond, and not a valence one.", "intensities": "An intensity is the usual double-harmonic one, per mole of cells, for only the named directions of the field. The normal one is from the slope of the whole cell's dipole, so it includes the slab's screening, and is that for a field in the vacuum. That slope is found from the forces in fields of ±0.1 V/Å in PBEsol, and otherwise from the displacements. The in-plane one sums both directions, from PBEsol's Born charges by perturbation theory, with no dipole correction. These are rough on so few k-points, and what their sum misses zero by is taken off the slab's own heavy atoms. ", "anharmonicity": "“With anharmonicity” is an estimate for stretches of H, which takes each bond as a Morse oscillator whose exponent is from DFT's forces at ±0.06 Å, with one exponent for all of a carbon's H. It's rough for hydrogen-bonded groups."}, "known_errors": ["Against 27 measured bands of groups on oxides and nitrides, mostly as powders or films, r²SCAN+rVV10's wavenumbers (with anharmonicity for stretches of H, and otherwise harmonic) are a median 1.5% off, or 27 cm⁻¹, with 11 too high. 25 are within 6%, and the worst is 9% off. Of 24 differences of 20 cm⁻¹ or more between like bands, 19 have the right sign, and their median error is 60%. 2 more measured bands couldn't be matched with a calculated one. 1 hadn't finished, and couldn't turn the verdict. That missed our marks, which were a median of 2.5%, nine in ten within 6%, four signs in five, and differences to 50%.", "Intensities weren't checked on surfaces. In 21 measured bands of 8 small gases, r²SCAN+rVV10's are a median 18% off, and lie between 0.7 and 1.6 times the measured ones, which are themselves unsure by 10 to 20%.", "The former's intensities of over 10 km/mol changed by a median of under 1% (at most 87%).", "The former's intensities of over 10 km/mol changed by a median 3% (at most 25%).", "Wavenumbers are unscaled, and are for this one structure at rest, with its periodic images moving in phase. Overtones, Fermi resonances, line widths, temperature, other conformers and sites, and coupling to groups that are held are all left out."], "doubts": ["Some of these results are doubtful; see the notes after them."], "before_the_step": {"moving_atoms": "Ga₂InZn₂ZrH₄O₅Cl₃", "modes_given": "17 of 54", "bands": [{"assignment": "O–H stretch of OH on Ga", "at": "O97", "modes": 1, "harmonic_per_cm": {"r²SCAN+rVV10": 3798, "rev-vdW-DF2": 3665, "PBEsol": 3703}, "with_anharmonicity_per_cm": 3612, "harmonic_with_D_per_cm": 2765, "bond_Å": {"r²SCAN+rVV10": 0.963, "rev-vdW-DF2": 0.974, "PBEsol": 0.973}, "force_constant_eV_per_Å2": 49.8}, {"assignment": "O–H stretch of hydrogen-bonded OH on Ga", "at": "O66", "modes": 1, "harmonic_per_cm": {"r²SCAN+rVV10": 3652, "rev-vdW-DF2": 3506, "PBEsol": 3416}, "with_anharmonicity_per_cm": 3448, "harmonic_with_D_per_cm": 2659, "normal_intensity_km_per_mol": {"r²SCAN+rVV10": 1.1, "rev-vdW-DF2": 0.8, "PBEsol": 0.3}, "bond_Å": {"r²SCAN+rVV10": 0.97, "rev-vdW-DF2": 0.982, "PBEsol": 0.988}, "force_constant_eV_per_Å2": 46.2, "hydrogen_bond": "2.07 Å from H to O"}, {"assignment": "O–H stretch of hydrogen-bonded OH on Ga and In", "at": "O102", "modes": 1, "harmonic_per_cm": {"r²SCAN+rVV10": 3370, "rev-vdW-DF2": 3210, "PBEsol": 3109}, "with_anharmonicity_per_cm": 3111, "harmonic_with_D_per_cm": 2458, "bond_Å": {"r²SCAN+rVV10": 0.982, "rev-vdW-DF2": 0.996, "PBEsol": 1.002}, "force_constant_eV_per_Å2": 39.9, "hydrogen_bond": "1.77 Å from H to O"}, {"assignment": "O–H stretch of hydrogen-bonded OH on In and Zr", "at": "O100", "modes": 1, "harmonic_per_cm": {"r²SCAN+rVV10": 2515, "rev-vdW-DF2": 2361, "PBEsol": 1773}, "harmonic_with_D_per_cm": 1839, "bond_Å": {"r²SCAN+rVV10": 1.031, "rev-vdW-DF2": 1.046, "PBEsol": 1.094}, "force_constant_eV_per_Å2": 22.4, "hydrogen_bond": "1.50 Å from H to O"}, {"assignment": "bend of OH on In and Zr", "at": "O100", "modes": 1, "harmonic_per_cm": {"r²SCAN+rVV10": 1219, "rev-vdW-DF2": 1186, "PBEsol": 1256}, "harmonic_with_D_per_cm": 876}, {"assignment": "bend of OH on Ga and In", "at": "O102", "modes": 1, "harmonic_per_cm": {"r²SCAN+rVV10": 1084, "rev-vdW-DF2": 1077, "PBEsol": 1105}, "harmonic_with_D_per_cm": 797}, {"assignment": "bend of OH on In and Zr", "at": "O100", "modes": 1, "harmonic_per_cm": {"r²SCAN+rVV10": 1015, "rev-vdW-DF2": 985, "PBEsol": 1096}, "harmonic_with_D_per_cm": 737}, {"assignment": "bend of OH on Ga", "at": "O66", "modes": 1, "harmonic_per_cm": {"r²SCAN+rVV10": 1004, "rev-vdW-DF2": 994, "PBEsol": 1041}, "harmonic_with_D_per_cm": 742}, {"assignment": "bend of OH on Ga", "at": "O97", "modes": 1, "harmonic_per_cm": {"r²SCAN+rVV10": 843, "rev-vdW-DF2": 842, "PBEsol": 836}}, {"assignment": "bend of OH on Ga and In", "at": "O102", "coupling_percent": 4, "modes": 1, "harmonic_per_cm": {"r²SCAN+rVV10": 775, "rev-vdW-DF2": 790, "PBEsol": 817}, "harmonic_with_D_per_cm": 561, "normal_intensity_km_per_mol": {"r²SCAN+rVV10": 1.0, "rev-vdW-DF2": 0.3, "PBEsol": 0.3}}, {"assignment": "Zr–O stretch of O on two Zn and Zr", "at": "O94", "share_percent": 75, "modes": 1, "harmonic_per_cm": {"r²SCAN+rVV10": 698, "rev-vdW-DF2": 673, "PBEsol": 679}, "harmonic_with_D_per_cm": 693, "bond_Å": {"r²SCAN+rVV10": 1.923, "rev-vdW-DF2": 1.936, "PBEsol": 1.932}, "force_constant_eV_per_Å2": 19.0}, {"assignment": "Ga–O stretch of OH on Ga", "at": "O66", "modes": 1, "harmonic_per_cm": {"r²SCAN+rVV10": 675, "rev-vdW-DF2": 644, "PBEsol": 667}, "harmonic_with_D_per_cm": 664, "bond_Å": {"r²SCAN+rVV10": 1.793, "rev-vdW-DF2": 1.805, "PBEsol": 1.786}, "force_constant_eV_per_Å2": 19.2}, {"assignment": "Ga–O stretch of OH on Ga", "at": "O97", "modes": 1, "harmonic_per_cm": {"r²SCAN+rVV10": 637, "rev-vdW-DF2": 606, "PBEsol": 610}, "bond_Å": {"r²SCAN+rVV10": 1.815, "rev-vdW-DF2": 1.83, "PBEsol": 1.815}, "force_constant_eV_per_Å2": 17.2}, {"assignment": "Zr–O stretch of OH on In and Zr", "at": "O100", "coupling_percent": 6, "modes": 1, "harmonic_per_cm": {"r²SCAN+rVV10": 586, "rev-vdW-DF2": 573, "PBEsol": 615}, "harmonic_with_D_per_cm": 576, "bond_Å": {"r²SCAN+rVV10": 2.013, "rev-vdW-DF2": 2.018, "PBEsol": 1.98}, "force_constant_eV_per_Å2": 12.1}, {"assignment": "torsion of OH on Ga", "at": "O66", "modes": 1, "harmonic_per_cm": {"r²SCAN+rVV10": 567, "rev-vdW-DF2": 558, "PBEsol": 656}, "harmonic_with_D_per_cm": 417}, {"assignment": "antisymmetric Zn–O stretch of O on two Zn and Zr", "at": "O94", "coupling_percent": 5, "modes": 1, "harmonic_per_cm": {"r²SCAN+rVV10": 446, "rev-vdW-DF2": 437, "PBEsol": 447}, "harmonic_with_D_per_cm": 445, "normal_intensity_km_per_mol": {"r²SCAN+rVV10": 0.2, "rev-vdW-DF2": 0.4, "PBEsol": 0.6}, "bond_Å": {"r²SCAN+rVV10": 1.99, "rev-vdW-DF2": 1.991, "PBEsol": 1.975}, "force_constant_eV_per_Å2": 4.8}, {"assignment": "Zr–Cl stretch of Cl on Zr", "at": "Cl106", "modes": 1, "harmonic_per_cm": {"r²SCAN+rVV10": 409, "rev-vdW-DF2": 402, "PBEsol": 408}, "harmonic_with_D_per_cm": 407, "bond_Å": {"r²SCAN+rVV10": 2.349, "rev-vdW-DF2": 2.352, "PBEsol": 2.34}, "force_constant_eV_per_Å2": 14.2}], "strongest_left_out_for_their_coupling": ["In–O stretch of OH on In and Zr", "torsion of OH on Ga", "In–O stretch of OH on Ga and In", "Ga–O stretch of OH on Ga and In", "Zn–O stretch of O on two Zn and Zr"], "agreement": "rev-vdW-DF2's wavenumbers lie a mean 2.6% below r²SCAN+rVV10's, and it agrees on the order of 28 of 28 pairs of bands 20 to 200 cm⁻¹ apart. PBEsol's wavenumbers lie a mean 0.7% below r²SCAN+rVV10's, and it agrees on the order of 26 of 28 pairs of bands 20 to 200 cm⁻¹ apart."}, "after_the_step": {"moving_atoms": "Ga₂InZn₂ZrH₅O₆Cl₂", "modes_given": "21 of 57", "bands": [{"assignment": "O–H stretch of OH on In and Zr", "at": "O109", "mixed_with": "O–H stretch of OH on Ga (19%)", "modes": 1, "harmonic_per_cm": {"r²SCAN+rVV10": 3812, "rev-vdW-DF2": 3683, "PBEsol": 3709}, "with_anharmonicity_per_cm": 3625, "harmonic_with_D_per_cm": 2776, "bond_Å": {"r²SCAN+rVV10": 0.962, "rev-vdW-DF2": 0.972, "PBEsol": 0.972}, "force_constant_eV_per_Å2": 49.8}, {"assignment": "O–H stretch of OH on Ga", "at": "O97", "mixed_with": "O–H stretch of OH on In and Zr (19%)", "modes": 1, "harmonic_per_cm": {"r²SCAN+rVV10": 3811, "rev-vdW-DF2": 3679, "PBEsol": 3716}, "with_anharmonicity_per_cm": 3625, "harmonic_with_D_per_cm": 2775, "bond_Å": {"r²SCAN+rVV10": 0.962, "rev-vdW-DF2": 0.972, "PBEsol": 0.972}, "force_constant_eV_per_Å2": 50.1}, {"assignment": "O–H stretch of weakly hydrogen-bonded OH on Ga", "at": "O66", "modes": 1, "harmonic_per_cm": {"r²SCAN+rVV10": 3721, "rev-vdW-DF2": 3595, "PBEsol": 3441}, "with_anharmonicity_per_cm": 3528, "harmonic_with_D_per_cm": 2709, "normal_intensity_km_per_mol": {"r²SCAN+rVV10": 1.5, "rev-vdW-DF2": 1.6, "PBEsol": 0.4}, "bond_Å": {"r²SCAN+rVV10": 0.967, "rev-vdW-DF2": 0.978, "PBEsol": 0.987}, "force_constant_eV_per_Å2": 47.9, "hydrogen_bond": "2.50 Å from H to O"}, {"assignment": "O–H stretch of hydrogen-bonded OH on Ga and In", "at": "O102", "modes": 1, "harmonic_per_cm": {"r²SCAN+rVV10": 3302, "rev-vdW-DF2": 3153, "PBEsol": 3043}, "with_anharmonicity_per_cm": 3033, "harmonic_with_D_per_cm": 2409, "bond_Å": {"r²SCAN+rVV10": 0.986, "rev-vdW-DF2": 0.999, "PBEsol": 1.007}, "force_constant_eV_per_Å2": 38.5, "hydrogen_bond": "1.76 Å from H to O"}, {"assignment": "O–H stretch of hydrogen-bonded OH on In and Zr", "at": "O100", "modes": 1, "harmonic_per_cm": {"r²SCAN+rVV10": 3041, "rev-vdW-DF2": 2928, "PBEsol": 2632}, "with_anharmonicity_per_cm": 2721, "harmonic_with_D_per_cm": 2217, "bond_Å": {"r²SCAN+rVV10": 0.999, "rev-vdW-DF2": 1.011, "PBEsol": 1.031}, "force_constant_eV_per_Å2": 32.1, "hydrogen_bond": "1.60 Å from H to O"}, {"assignment": "bend of OH on In and Zr", "at": "O100", "modes": 1, "harmonic_per_cm": {"r²SCAN+rVV10": 1103, "rev-vdW-DF2": 1072, "PBEsol": 1134}, "harmonic_with_D_per_cm": 796}, {"assignment": "bend of OH on Ga and In", "at": "O102", "modes": 1, "harmonic_per_cm": {"r²SCAN+rVV10": 1100, "rev-vdW-DF2": 1090, "PBEsol": 1117}, "harmonic_with_D_per_cm": 808}, {"assignment": "bend of OH on Ga", "at": "O66", "modes": 1, "harmonic_per_cm": {"r²SCAN+rVV10": 948, "rev-vdW-DF2": 930, "PBEsol": 1025}, "harmonic_with_D_per_cm": 713}, {"assignment": "bend of OH on In and Zr", "at": "O100", "modes": 1, "harmonic_per_cm": {"r²SCAN+rVV10": 888, "rev-vdW-DF2": 857, "PBEsol": 950}, "harmonic_with_D_per_cm": 645}, {"assignment": "bend of OH on Ga and In", "at": "O102", "modes": 1, "harmonic_per_cm": {"r²SCAN+rVV10": 832, "rev-vdW-DF2": 835, "PBEsol": 860}, "harmonic_with_D_per_cm": 598, "normal_intensity_km_per_mol": {"r²SCAN+rVV10": 0.6, "rev-vdW-DF2": 0.0, "PBEsol": 0.4}}, {"assignment": "bend of OH on Ga", "at": "O97", "modes": 1, "harmonic_per_cm": {"r²SCAN+rVV10": 819, "rev-vdW-DF2": 817, "PBEsol": 807}, "harmonic_with_D_per_cm": 591}, {"assignment": "bend of OH on In and Zr", "at": "O109", "modes": 1, "harmonic_per_cm": {"r²SCAN+rVV10": 788, "rev-vdW-DF2": 762, "PBEsol": 755}, "harmonic_with_D_per_cm": 617}, {"assignment": "Zr–O stretch of O on two Zn and Zr", "at": "O94", "share_percent": 62, "mixed_with": "symmetric Zn–O stretch of O on two Zn and Zr (26%)", "modes": 1, "harmonic_per_cm": {"r²SCAN+rVV10": 700, "rev-vdW-DF2": 679, "PBEsol": 683}, "harmonic_with_D_per_cm": 700, "bond_Å": {"r²SCAN+rVV10": 1.949, "rev-vdW-DF2": 1.959, "PBEsol": 1.954}, "force_constant_eV_per_Å2": 16.9}, {"assignment": "Ga–O stretch of OH on Ga", "at": "O66", "modes": 1, "harmonic_per_cm": {"r²SCAN+rVV10": 675, "rev-vdW-DF2": 645, "PBEsol": 671}, "harmonic_with_D_per_cm": 659, "normal_intensity_km_per_mol": {"r²SCAN+rVV10": 0.3, "rev-vdW-DF2": 2.0, "PBEsol": 2.6}, "bond_Å": {"r²SCAN+rVV10": 1.793, "rev-vdW-DF2": 1.804, "PBEsol": 1.783}, "force_constant_eV_per_Å2": 19.4}, {"assignment": "Ga–O stretch of OH on Ga", "at": "O97", "modes": 1, "harmonic_per_cm": {"r²SCAN+rVV10": 636, "rev-vdW-DF2": 604, "PBEsol": 607}, "harmonic_with_D_per_cm": 642, "bond_Å": {"r²SCAN+rVV10": 1.816, "rev-vdW-DF2": 1.83, "PBEsol": 1.816}, "force_constant_eV_per_Å2": 17.2}, {"assignment": "symmetric Zr–O stretch of OH on In and Zr", "at": "O100", "coupling_percent": 4, "modes": 1, "harmonic_per_cm": {"r²SCAN+rVV10": 548, "rev-vdW-DF2": 532, "PBEsol": 560}, "harmonic_with_D_per_cm": 529, "bond_Å": {"r²SCAN+rVV10": 2.078, "rev-vdW-DF2": 2.087, "PBEsol": 2.058}, "force_constant_eV_per_Å2": 9.2}, {"assignment": "torsion of OH on Ga", "at": "O66", "share_percent": 39, "mixed_with": "bend of OH on In and Zr (37%)", "modes": 2, "harmonic_per_cm": {"r²SCAN+rVV10": 492}, "range_per_cm": [490, 496], "harmonic_with_D_per_cm": 355}, {"assignment": "antisymmetric Zr–O stretch of OH on In and Zr", "at": "O109", "share_percent": 50, "mixed_with": "bend of OH on In and Zr (23%)", "modes": 1, "harmonic_per_cm": {"r²SCAN+rVV10": 449, "rev-vdW-DF2": 424, "PBEsol": 429}, "bond_Å": {"r²SCAN+rVV10": 2.125, "rev-vdW-DF2": 2.131, "PBEsol": 2.118}, "force_constant_eV_per_Å2": 8.4}, {"assignment": "symmetric In–O stretch of OH on In and Zr", "at": "O100 O109", "share_percent": 51, "mixed_with": "Zr–O stretch of OH on In and Zr (16%); antisymmetric Zn–O stretch of O on two Zn and Zr (16%)", "coupling_percent": 5, "modes": 1, "harmonic_per_cm": {"r²SCAN+rVV10": 446, "rev-vdW-DF2": 433, "PBEsol": 443}, "harmonic_with_D_per_cm": 435, "bond_Å": {"r²SCAN+rVV10": 2.201, "rev-vdW-DF2": 2.213, "PBEsol": 2.197}, "force_constant_eV_per_Å2": 4.5}, {"assignment": "Zr–Cl stretch of Cl on Zr", "at": "Cl106", "modes": 1, "harmonic_per_cm": {"r²SCAN+rVV10": 399, "rev-vdW-DF2": 390, "PBEsol": 396}, "harmonic_with_D_per_cm": 397, "bond_Å": {"r²SCAN+rVV10": 2.363, "rev-vdW-DF2": 2.366, "PBEsol": 2.351}, "force_constant_eV_per_Å2": 13.4}], "strongest_left_out_for_their_coupling": ["Zr–Cl stretch of Cl on Zr", "In–O stretch of OH on Ga and In", "antisymmetric Zn–O stretch of O on two Zn and Zr", "Ga–O stretch of OH on Ga and In", "antisymmetric In–O stretch of OH on In and Zr", "symmetric Zn–O stretch of O on two Zn and Zr"], "agreement": "rev-vdW-DF2's wavenumbers lie a mean 3.0% below r²SCAN+rVV10's, and it agrees on the order of 36 of 36 pairs of bands 20 to 200 cm⁻¹ apart. PBEsol's wavenumbers lie a mean 1.5% below r²SCAN+rVV10's, and it agrees on the order of 36 of 36 pairs of bands 20 to 200 cm⁻¹ apart."}, "difference_spectrum": {"about": "r²SCAN+rVV10's harmonic spectrum of the moving groups alone, after the step less before, for a field along the normal, with Gaussian lines 20 cm⁻¹ wide at half height. These are its largest peaks above 1150 cm⁻¹ that come from the bands given, each as the km/mol of one line of the same height. A band that only shifts makes a loss beside a gain, though one of the two can be too low or too weak to be listed. Gases aren't included. Nor are any groups that were held, whose intensities can change by as much or more, as an adsorbate screens or turns them.", "peaks": [{"per_cm": 3814, "mostly": "O–H stretch of OH on Ga"}, {"per_cm": 3795, "mostly": "O–H stretch of OH on Ga"}, {"per_cm": 3721, "gain": 1.5, "mostly": "O–H stretch of weakly hydrogen-bonded OH on Ga"}, {"per_cm": 3652, "loss": 1.1, "mostly": "O–H stretch of hydrogen-bonded OH on Ga"}, {"per_cm": 3370, "mostly": "O–H stretch of hydrogen-bonded OH on Ga and In"}, {"per_cm": 3302, "mostly": "O–H stretch of hydrogen-bonded OH on Ga and In"}, {"per_cm": 3041, "mostly": "O–H stretch of hydrogen-bonded OH on In and Zr"}, {"per_cm": 2515, "mostly": "O–H stretch of hydrogen-bonded OH on In and Zr"}, {"per_cm": 1219, "mostly": "bend of OH on In and Zr"}], "held_groups": "By PBEsol's forces in fields of ±0.1 V/Å, and with each bond as a local mode, the held bonds' stretches' summed normal intensity goes from 61 to 149 km/mol for 3 O–H."}, "notes_on_the_results": {"doubts": ["In the step, several of the slab's own bonds changed too. The equation doesn't show that."]}, "run_times": ["r²SCAN+rVV10 relaxation in VASP, after a rough warm-up in PBEsol, 2 runs (108 to 109 atoms): 2,428 to 5,083 s each on 32 vCPUs (AMD EPYC).", "r²SCAN+rVV10 force constants and dipole derivatives by finite differences in VASP, after a rough warm-up in PBEsol, 18 runs (108 to 109 atoms): 2,243 to 13,330 s each on 32 vCPUs (AMD EPYC, Intel Xeon).", "rev-vdW-DF2 relaxation in VASP, after a rough warm-up in PBEsol, 2 runs (108 to 109 atoms): 3,467 to 4,060 s each on 16 vCPUs (AMD EPYC, Intel Xeon).", "rev-vdW-DF2 force constants and dipole derivatives by finite differences in VASP, after a rough warm-up in PBEsol, 16 runs (108 to 109 atoms): 1,818 to 11,211 s each on 16 vCPUs (AMD EPYC, Intel Xeon).", "PBEsol relaxation in VASP, after a rough warm-up in PBEsol, 2 runs (108 to 109 atoms): 2,638 to 3,777 s each on 16 vCPUs (AMD EPYC).", "PBEsol force constants and dipole derivatives by finite differences in VASP, after a rough warm-up in PBEsol, 16 runs (108 to 109 atoms): 905 to 6,391 s each on 16 vCPUs (AMD EPYC, Intel Xeon).", "PBEsol Born charges by perturbation theory in VASP, after a rough warm-up in PBEsol, 2 runs (108 to 109 atoms): 6,610 to 6,847 s each on 16 vCPUs (AMD EPYC).", "PBEsol forces in two fields along the normal in VASP, after a rough warm-up in PBEsol, 2 runs (108 to 109 atoms): 731 to 1,124 s each on 16 vCPUs (AMD EPYC, Intel Xeon)."]}